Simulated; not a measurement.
{"formula": "RbPdSe", "space_group": "C2/m", "property": "optical response and colour of a metal", "method": {"name": "r²SCAN+rVV10", "program": "dft", "known_error": "In our tests on 21 metals, its reflectance near 633 nm missed the measured one by 4 percentage points in the median, but by 19 to 28 in copper, TiN and AuAl₂, and in an earlier test by 38 in VN."}, "notes": ["The spectrum is that of independent particles, without local fields or spin–orbit coupling. The free electrons' damping isn't calculated, but taken as 0.1 eV. The transitions between bands are smeared by 0.1 eV, and their lifetimes, which would smooth peaks and dips, are left out.", "A reflectance is a flat surface's at normal incidence, and the colour is that of its mirror reflection in daylight. They and ε are means over polarisations. The film is free-standing and has that mean ε, and the sunlight is AM1.5G. The sphere is far smaller than the wavelength, and a value for a range is a mean over photon energy. The dip is the lowest clear local minimum from 390 to 750 nm, and its place is only rough.", "The lowest plasmon is taken as the first energy at which ε₁ rises through zero with an ε₂ under 2, or under 5 if that zero is sharp. The strongest peak of energy loss can lie far higher."], "values": {"unscreened_plasma_energy_of_free_electrons_eV": 3.11, "least_unscreened_plasma_energy_over_polarisations_eV": 0.12, "polarisation_of_plasmon_and_onset": "in the direction in which the crystal conducts best", "lowest_plasmon_eV": 2.36, "interband_onset_eV": null, "width_of_clear_window_above_plasmon_eV": 0.74, "reflectance_percent": {"450 nm": 14, "550 nm": 21, "633 nm": 36, "650 nm": 37}, "permittivity_at_633_nm": {"ε1": 3.2, "ε2": 2.1}, "dip_in_reflectance": {"wavelength_nm": 480, "reflectance_percent": 12}, "interband_ε2": {"0.5 eV": 0.62, "0.75 eV": 0.69, "1 eV": 2.5, "1.25 eV": 1.4, "1.5 eV": 0.75, "2 eV": 2.0, "3 eV": 1.3, "5 eV": 5.4}, "colour_CIELAB": {"L*": 55, "a*": 15, "b*": 19, "C*": 24}, "sunlight_absorbed_by_an_opaque_piece_percent": 68, "daylight_through_a_10_nm_film_percent": 85, "width_of_hyperbolic_range_eV": 1.84, "absorption_of_a_small_sphere_in_water_um2_per_um3": {"400 to 700 nm": 14, "700 to 1350 nm": 6.1}, "mean_interband_ε2_from_800_to_2500_nm": 1.3}, "structure": {"cell": {"a": 12.612, "b": 4.408, "c": 6.419, "beta": 106.77}, "sites": [["Rb", "4i", 0.1006, 0, 0.3026], ["Pd", "4i", 0.2053, 0, 0.885], ["Se", "4i", 0.3704, 0, 0.2343]], "relaxed_in": "r²SCAN+rVV10", "starting_structure": "a calculated one from the Alexandria database"}, "ground_state": {"method": "r²SCAN+rVV10", "program": "dft", "energy_above_hull_meV_per_atom": 82, "magnetic_order": "none"}, "notes_on_the_results": {"notes": ["The free electrons' plasma energy is 3.11 eV (5.0 along b, 1.9 at 53° from c and 0.1 at 36° from a). The plasmon is given for light polarised in the direction in which the crystal conducts best. With the transitions between bands, the lowest plasmon lies at 2.36 eV, where that polarisation's ε₁ rises through zero and ε₂, with the free electrons' part, is 0.88.", "Up to 8 eV, the mean ε₂ of the transitions between bands has local peaks of 2.5 at 1.0 eV, 2.0 at 2.0 eV, 5.7 at 3.9 eV and 5.5 at 5.1 eV. For light polarised in the direction in which the crystal conducts best, the ε₂ of the transitions between bands is already over 1 at 0.3 eV, the lowest energy that is looked at, so no onset is given. But it falls under 1 higher up. Counting only energies below 5 eV, it stays there longest from 1.88 eV, and that stretch ends at 3.10 eV. It stays under 1 from the plasmon up to 3.10 eV, which is a clear window of 0.74 eV.", "At 633 nm, by axis, ε is −2.6 + 1.2i along b, 4.8 + 0.14i at 30° from a and 7.2 + 4.9i at 46° from c. Depending on the polarisation, the reflectance runs from 14 to 67%, a contrast of 53 points.", "Between 0.5 and 5 eV, a small sphere of it in water absorbs with its most prominent peak at 1.88 eV, where its cross-section for each volume is 49 μm² per μm³ and ε is −3.3 + 1.4i for the polarisation that absorbs most. The sphere's plasmon needs ε₁ near −3.5 and a small ε₂.", "From 0.3 eV, the lowest energy that is looked at, to 2.14 eV the crystal is hyperbolic: ε₁ is negative for one polarisation and positive for another, and in both larger in size than ε₂. The loss matters least at 0.64 eV, where ε is −53 + 9.8i along b and 4.4 + 0.03i at 36° from a. Its upper end is set by the negative ε₁, and just beyond it ε is −1.1 + 1.1i along b.", "The remaining notes are on the crystal's structure and ground state.", "The crystal's relaxation began in space group P-1 with 6 atoms in the primitive cell, and ended within 0.03 Å of the higher symmetry of space group C2/m."]}, "run_times": {"this_property": ["r²SCAN+rVV10 single point with independent-particle optics (6 atoms, 360 k-points, 90-point k-mesh for the optics, 101 bands, k·p interpolation between the k-points): 47 s on 16 vCPUs (Intel Xeon)."]}}